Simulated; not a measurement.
{"formula": "LuSF", "space_group": "R-3m", "property": "dielectric response", "method": {"name": "r²SCAN perturbation theory, at 0 K", "program": "dft", "known_error": "In our tests against measurements, in r²SCAN, electronic permittivities of main-group and closed-shell compounds were typically 4% too high (65 crystals), and static ones under 20 were 4% off (85, mostly measured at room temperature)."}, "notes": ["The indices and the reflectance, at normal incidence, hold well below the gap and above the vibrations, and the polarisability is by Clausius and Mossotti's relation. A single permittivity is a mean over directions, and the single index and the reflectance follow from the mean electronic permittivity. The principal indices are listed lowest first, and the birefringence is their spread.", "Tensors have x along a and y in the plane of a and b, and a Born tensor is that of the atom at its site's listed position, with a row for each direction of the field. An element's sites are numbered in the structure's order.", "The listed frequencies are harmonic, at Γ and transverse, with each degenerate set given once. Stability away from Γ wasn't calculated.", "The remaining notes are on the crystal's structure and ground state.", "A real form can lie above another if it is made at high pressure or temperature. DFT can also misrank two forms, as r²SCAN puts rutile above anatase, and hcp Co above bcc.", "The gap in r²SCAN is typically 20 to 30% too narrow, by our tests."], "caution": "The crystal's structure or ground state is in some doubt; see the notes after the results.", "values": {"static_permittivity": 13.6, "electronic_permittivity": 4.6, "ionic_permittivity": 8.95, "refractive_index": 2.14, "principal_refractive_indices": [2.14, 2.14, 2.155], "birefringence": 0.016, "reflectance_below_the_gap": 0.133, "electronic_polarisability_Å3_per_formula_unit": 7.15, "static_permittivity_tensor": [[14.3, 0, 0], [0, 14.3, 0], [0, 0, 12.1]], "electronic_permittivity_tensor": [[4.58, 0, 0], [0, 4.58, 0], [0, 0, 4.65]], "born_charges_e": [{"site": "Lu1", "mean": 4.19, "tensor": [[3.66, 0, 0], [0, 3.66, 0], [0, 0, 5.25]]}, {"site": "Lu2", "mean": 3.45, "tensor": [[4.08, 0, 0], [0, 4.08, 0], [0, 0, 2.18]]}, {"site": "S", "mean": -2.32, "tensor": [[-2.22, 0, 0], [0, -2.22, 0], [0, 0, -2.53]]}, {"site": "F", "mean": -1.49, "tensor": [[-1.65, 0, 0], [0, -1.65, 0], [0, 0, -1.19]]}], "infrared_active_frequencies_cm-1": [46, 131, 187, 205, 221, 303], "permittivity_that_each_adds": [0.14, 0.13, 5.75, 2.21, 0.57, 0.16], "other_optical_frequencies_cm-1": [191, 221, 349, 472], "highest_polar_longitudinal_frequency_cm-1": 355}, "structure": {"cell": {"a": 3.913, "c": 24.841}, "sites": [["Lu", "3a", 0, 0, 0], ["Lu", "3b", 0, 0, 0.5], ["S", "6c", 0, 0, 0.1088], ["F", "6c", 0, 0, 0.3189]], "relaxed_in": "r²SCAN", "starting_structure": "a measured one from the Crystallography Open Database"}, "ground_state": {"method": "r²SCAN", "program": "dft", "energy_above_hull_meV_per_atom": 22, "magnetic_order": "none"}, "notes_on_the_results": {"notes": ["Of the 8.95 that the ions add to the mean permittivity, 5.75 comes from the vibration at 187 cm⁻¹ (kinetic energy 64% S, 24% Lu and 11% F) and 2.21 from that at 205 cm⁻¹ (55% F, 23% Lu and 22% S). The lowest vibration that adds 0.1 or more is at 46 cm⁻¹ (87% Lu), and adds 0.14. The polar vibrations' mean frequency, weighted by what each adds and taken over inverse squares, is 172 cm⁻¹.", "The lowest optical vibration's kinetic energy is 87% Lu, and the highest one's 100% F.", "The structure's symmetry forbids piezoelectricity.", "The remaining notes are on the crystal's structure and ground state.", "The crystal lies 22 meV per atom above another structure of this formula, one from our own calculations in space group Pnma."]}, "run_times": {"this_property": ["r²SCAN DFPT Γ-point phonons, permittivity and Born charges with their ground state (6 atoms, 100 k-points, further k-points of its own for the field's response): 58 s on 4 vCPUs (AMD EPYC)."]}}